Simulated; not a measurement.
{"formula": "BaSb2S4", "space_group": "Cc", "property": "Bader charges", "method": {"name": "r²SCAN+rVV10, with Bader's analysis of the density", "program": "our DFT code", "known_error": "In our tests on over 100 crystals, our DFT code's and VASP's mean charges of an element differed by 0.01 e in the median, and by about 0.3 e at most, in perchlorates, where our DFT code's match a calculation with all the electrons."}, "notes": ["Sites are numbered by element in the order of the structure's list, and are given only where an element's atoms differ by 0.05 e or more.", "A Bader charge is not an oxidation state: in a salt it's usually smaller, and in an alloy it also counts how the atoms share the space.", "Our own script averages the atoms' charges, and gives any maximum of the density on a bond between two like atoms of a non-metal or metalloid to those atoms.", "The values leave out spin–orbit coupling.", "The remaining notes are on the crystal's structure and ground state.", "The gap in r²SCAN+rVV10 is typically 20 to 30% too narrow, by our tests."], "values": {"mean_charges_e": {"Ba": 1.52, "Sb": 1.26, "S": -1.01}, "charges_of_unlike_sites_e": {"S1": -1.03, "S2": -0.97, "S3": -1.05, "S4": -0.99}, "mean_basin_volumes_Å3": {"Ba": 26.8, "Sb": 23.1, "S": 30.0}}, "structure": {"cell": {"a": 9.007, "b": 12.47, "c": 8.153, "beta": 122.48}, "sites": [["Ba", "4a", 0, 0.1253, 0], ["Sb", "4a", 0.0204, 0.4934, 0.2437], ["Sb", "4a", 0.3391, 0.2467, 0.8575], ["S", "4a", 0.1185, 0.2621, 0.3787], ["S", "4a", 0.2601, 0.0521, 0.7806], ["S", "4a", 0.2643, 0.4701, 0.0748], ["S", "4a", 0.4181, 0.1923, 0.1965]], "relaxed_in": "r²SCAN+rVV10", "starting_structure": "a calculated one from the Alexandria database"}, "ground_state": {"method": "r²SCAN+rVV10", "program": "our DFT code", "energy_above_hull_meV_per_atom": 88, "magnetic_order": "none"}, "notes_on_the_results": {"notes": ["The remaining notes are on the crystal's structure and ground state.", "The crystal lies 88 meV per atom above another structure of this formula, a measured one (COD 1536099) in space group P2_1/c."]}, "run_times": {"this_property": ["Our DFT code, r²SCAN+rVV10 single point with Bader charges (14 atoms, 96 k-points): 16 s on 16 vCPUs (AMD EPYC)."]}}